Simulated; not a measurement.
{"formula": "Fe2Mo3O12", "space_group": "Pbcn", "property": "electric field gradients and quadrupole couplings", "method": {"name": "r²SCAN+U (U = 2.5 eV on Fe and 2.7 eV on Mo)", "program": "dft", "known_error": "In our tests on 74 crystals, none a known magnet or with a U, 83 quadrupole couplings lay typically 10% from the measured ones, but small ones can be far off, and in four salts with nearly degenerate d orbitals Fe's Mössbauer splittings were mostly 1.6 to 3 times too large."}, "notes": ["The gradients are for atoms at rest. Vzz is the tensor's principal value of largest size. A coupling is the size of eQVzz/h, for the isotope's tabulated quadrupole moment Q (Stone, IAEA, INDC(NDS)-0833, 2021). A site's number counts its element's sites in the structure's order.", "The gradients are those of the magnetic state, whose order, uneven filling of the orbitals or slight distortion can give a site a gradient or an asymmetry that the structure's symmetry forbids. Where it makes a site's atoms differ, the largest is given. An NQR line leaves out the hyperfine field of that order, which would split it.", "The remaining notes are on the crystal's structure and ground state.", "In our tests on oxides, the gap in r²SCAN with a U missed measured ones by 0.5 eV on average, and was about as often too wide as too narrow.", "r²SCAN+U can choose the wrong magnetic order, or give one to a crystal that really has none."], "structure": {"cell": {"a": 12.863, "b": 9.324, "c": 9.394}, "sites": [["Fe", "8d", 0.1198, 0.2508, 0.0364], ["Mo", "4c", 0, 0.5227, 0.25], ["Mo", "8d", 0.1457, 0.0992, 0.3776], ["O", "8d", 0.0239, 0.1747, 0.418], ["O", "8d", 0.0568, 0.37, 0.8832], ["O", "8d", 0.0967, 0.4118, 0.175], ["O", "8d", 0.1405, 0.0881, 0.9031], ["O", "8d", 0.1754, 0.133, 0.1971], ["O", "8d", 0.2409, 0.1751, 0.4897]], "relaxed_in": "r²SCAN+U (U = 2.5 eV on Fe and 2.7 eV on Mo)", "starting_structure": "a calculated one from the Materials Project"}, "values": {"sites": {"Fe": {"Vzz_1e21_V_per_m2": 0.5, "asymmetry": 0.29}, "Mo1": {"Vzz_1e21_V_per_m2": 2.16, "asymmetry": 0.09, "isotope": "95Mo", "quadrupole_coupling_size_MHz": 1.15, "highest_NQR_line_MHz": 0.344}, "Mo2": {"Vzz_1e21_V_per_m2": 2.1, "asymmetry": 0.58, "isotope": "95Mo", "quadrupole_coupling_size_MHz": 1.12, "highest_NQR_line_MHz": 0.317}, "O1": {"Vzz_1e21_V_per_m2": 4.2, "asymmetry": 0.13, "Vzz_axis": "towards a neighbouring Mo", "isotope": "17O", "quadrupole_coupling_size_MHz": 2.6, "highest_NQR_line_MHz": 0.777}, "O2": {"Vzz_1e21_V_per_m2": 4.48, "asymmetry": 0.09, "Vzz_axis": "towards a neighbouring Mo", "isotope": "17O", "quadrupole_coupling_size_MHz": 2.78, "highest_NQR_line_MHz": 0.831}, "O3": {"Vzz_1e21_V_per_m2": 3.87, "asymmetry": 0.17, "Vzz_axis": "at 20° to its shortest bond (to Mo)", "isotope": "17O", "quadrupole_coupling_size_MHz": 2.4, "highest_NQR_line_MHz": 0.715}, "O4": {"Vzz_1e21_V_per_m2": 4.15, "asymmetry": 0.12, "Vzz_axis": "at 15° to its shortest bond (to Mo)", "isotope": "17O", "quadrupole_coupling_size_MHz": 2.57, "highest_NQR_line_MHz": 0.769}, "O5": {"Vzz_1e21_V_per_m2": 3.79, "asymmetry": 0.19, "Vzz_axis": "at 20° to its shortest bond (to Mo)", "isotope": "17O", "quadrupole_coupling_size_MHz": 2.34, "highest_NQR_line_MHz": 0.698}, "O6": {"Vzz_1e21_V_per_m2": 4.27, "asymmetry": 0.09, "Vzz_axis": "at 12° to its shortest bond (to Mo)", "isotope": "17O", "quadrupole_coupling_size_MHz": 2.64, "highest_NQR_line_MHz": 0.791}}}, "ground_state": {"method": "r²SCAN+U", "program": "dft", "energy_above_hull_meV_per_atom": 0, "magnetic_order": "antiferromagnetic"}, "notes_on_the_results": {"notes": ["By Löwdin's projections, O1's p orbital along the axis of Vzz holds 1.56 electrons, and the two across it 1.67 each on average; O2's p orbital along the axis of Vzz holds 1.55 electrons, and the two across it 1.68 each on average; O6's p orbital along the axis of Vzz holds 1.55 electrons, and the two across it 1.67 each on average. These counts move charge from anions to cations, so they compare only between sites with like neighbours, and to about 0.03 electron. In our tests an imbalance of under 0.2 electron followed the gradient poorly."]}, "run_times": {"this_property": ["r²SCAN+U single point with electric field gradients (68 atoms, 36 k-points, spin-polarised): 2.5 min on 16 vCPUs (AMD EPYC).", "r²SCAN+U single point (68 atoms, 36 k-points, spin-polarised): 3.3 min on 16 vCPUs (AMD EPYC).", "Together these used 93 vCPU-minutes."]}}